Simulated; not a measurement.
{"formula": "Y3Pt4Si2", "space_group": "C2/m", "property": "Bader charges", "method": {"name": "r²SCAN, with Bader's analysis of the density", "program": "our DFT code", "known_error": "In our tests on over 100 crystals, our DFT code's and VASP's mean charges of an element differed by 0.01 e in the median, and by about 0.3 e at most, in perchlorates, where our DFT code's match a calculation with all the electrons."}, "notes": ["Sites are numbered by element in the order of the structure's list, and are given only where an element's atoms differ by 0.05 e or more.", "A Bader charge is not an oxidation state: in a salt it's usually smaller, and in an alloy it also counts how the atoms share the space.", "Our own script averages the atoms' charges, and gives any maximum of the density on a bond between two like atoms of a non-metal or metalloid to those atoms.", "Electrons between the atoms, as in an electride, count as an atom's unless the density has a maximum there.", "The values leave out spin–orbit coupling."], "values": {"mean_charges_e": {"Y": 1.82, "Pt": -1.66, "Si": 0.59}, "charges_of_unlike_sites_e": {"Y1": 1.88, "Y2": 1.79, "Pt1": -1.74, "Pt2": -1.58}, "mean_basin_volumes_Å3": {"Y": 14.4, "Pt": 25.8, "Si": 13.8}}, "structure": {"cell": {"a": 10.348, "b": 4.295, "c": 8.451, "beta": 112.17}, "sites": [["Y", "2a", 0, 0, 0], ["Y", "4i", 0.3639, 0, 0.3091], ["Pt", "4i", 0.0989, 0, 0.4129], ["Pt", "4i", 0.282, 0, 0.9201], ["Si", "4i", 0.3385, 0, 0.6704]], "relaxed_in": "r²SCAN", "starting_structure": "a calculated one from the Alexandria database"}, "ground_state": {"method": "r²SCAN", "program": "our DFT code", "energy_above_hull_meV_per_atom": 32, "magnetic_order": "none"}, "run_times": {"this_property": ["Our DFT code, r²SCAN single point with Bader charges (9 atoms, 576 k-points): 14 s on 16 vCPUs (AMD EPYC)."]}}